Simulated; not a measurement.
{"formula": "Mg8InBi6", "space_group": "R-3", "property": "Bader charges", "method": {"name": "r²SCAN+rVV10, with Bader's analysis of the density", "program": "our DFT code", "known_error": "In our tests on over 100 crystals, our DFT code's and VASP's mean charges of an element differed by 0.01 e in the median, and by about 0.3 e at most, in perchlorates, where our DFT code's match a calculation with all the electrons."}, "notes": ["Sites are numbered by element in the order of the structure's list, and are given only where an element's atoms differ by 0.05 e or more.", "A Bader charge is not an oxidation state: in a salt it's usually smaller, and in an alloy it also counts how the atoms share the space.", "Our own script averages the atoms' charges, and gives any maximum of the density on a bond between two like atoms of a non-metal or metalloid to those atoms.", "Electrons between the atoms, as in an electride, count as an atom's unless the density has a maximum there.", "The values leave out spin–orbit coupling."], "structure": {"cell": {"a": 8.118, "c": 22.272}, "sites": [["Mg", "6c", 0, 0, 0.3349], ["Mg", "18f", 0.0052, 0.3245, 0.1237], ["In", "3a", 0, 0, 0], ["Bi", "18f", 0.0046, 0.3467, 0.9249]], "relaxed_in": "r²SCAN+rVV10", "starting_structure": "a calculated one from the Alexandria database"}, "values": {"mean_charges_e": {"Mg": 1.51, "In": 0.42, "Bi": -2.09}, "charges_of_unlike_sites_e": {"Mg1": 1.55, "Mg2": 1.5}, "mean_basin_volumes_Å3": {"Mg": 8.5, "In": 26.4, "Bi": 55.0}}, "ground_state": {"method": "r²SCAN+rVV10", "program": "our DFT code", "energy_above_hull_meV_per_atom": 30, "magnetic_order": "none"}, "notes_on_the_results": {"notes": ["The remaining notes are on the crystal's structure and ground state.", "The ground state's Fermi level lies about 0.5 eV below a gap of about 0.5 eV, with 1 hole between them for every 15 atoms.", "Spin–orbit coupling takes the ground state's density of states at the Fermi level from 0.28 to 0.35 per eV per atom."]}, "run_times": {"this_property": ["Our DFT code, r²SCAN+rVV10 single point with Bader charges (15 atoms, 6×6×6 k-mesh): 37 s on 16 vCPUs (Intel Xeon)."]}}